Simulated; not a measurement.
{"property": "XPS core-level shifts at a defect", "host": "zinc-blende CdTe", "formula": "CdTe", "space_group": "F-43m", "defect": "a vacancy of Cd next to an interstitial H", "symbol": "v_Cd–H_i(+1)", "charge": 1, "series": ["Core-level shifts of the host's atoms around an interstitial guest next to a vacancy of Cd in zinc-blende CdTe"], "method": "Every value is calculated by DFT, and not measured, in the plane-wave PAW program VASP 6.6.1. The cell has 216 sites, on a lattice from r²SCAN in our DFT code, with one mean-value k-point, a cutoff of 320 eV and the PAW files Cd, H and Te_GW. The start is the lowest state of this charge in an earlier search of many sites, shapes and spins, in r²SCAN and HSE06. Its relaxation is in the meta-GGA r²SCAN, as a closed shell. That state's bonds, charges and core levels are used to choose at most three atoms, within 5.5 Å of the defect. On that structure, r²SCAN, the screened hybrid HSE06 and the GGA PBEsol give each one's binding energy as the difference of two total energies (ΔSCF), without and with a whole core hole. Its electron leaves the cell, the valence electrons relax, and the atoms and the other core electrons are held. The hole has no spin, and there is no spin–orbit coupling. Such an energy holds a constant of the PAW file, so only its shift is given, from a reference in the same supercell. Our own code aligns each cell with the perfect one by its far atoms' core levels, and takes out the potential of a charged defect's images, as Kumagai and Oba's point charges (Phys. Rev. B 89, 195205) in the crystal's calculated static permittivity. Bader charges are from critic2, with the smooth valence density summed in the whole density's basins, so they can differ from all-electron ones. The warm-ups start from neutral atoms' density, which in a charged cell draws a harmless warning from VASP's mixer (BRMIX).", "definitions": "A positive shift is to a higher binding energy. It's that between two peaks of one sample, with one Fermi level, in the limit of few defects. A defect that moves the Fermi level also moves all the peaks together, which isn't counted. A charged defect's own potential is counted, with no screening by free carriers or by a nearby defect of the other sign. The initial-state part is from the Kohn–Sham core level in the ground state, and the screening part is the rest, which is negative where the electrons screen the hole better than at the reference. The final state is the one that an SCF with a closed shell reached, and there are no satellites, widths or intensities. Few atoms lie beside a dilute defect, so a shift doesn't show that its peak could be seen. A small v is a vacancy.", "lab_check": "This method missed its lab check, whose mark was a mean miss of 25%. On 36 shifts of a host's atom with one or two known bonds changed, r²SCAN's mean miss was 0.63 eV, or 56% of the measured shifts' mean size (59% in HSE06 and 52% in PBEsol). Of the 34 that were measured at 0.3 eV or more, it gave 33 the right sign and 1 almost no shift, but it gave the smaller shift of Si–H in silicon the wrong sign. All are lines of O, C, Si, Ge or As, so no metal's line was checked, and none was measured at a lone defect in a bulk crystal. They are of the same bond at a surface, at an interface or in a film, where its strain, screening and charge differ. Our shift was too large in 13 of the 14 where our defect was charged (mostly O–H), and too small in 15 of the 22 where it was neutral. On 6 shifts between two forms of a guest, mostly in heavily doped or implanted samples, r²SCAN's mean miss was 2.55 eV (89%), with every sign right. Most of that miss is from two shifts in SiO₂ between forms of opposite charge, which it made about 2.5 times too large.", "known_error": "In our tests in r²SCAN, a cell about twice as large moved 35 shifts at 16 charged defects by a mean 0.02 eV (1.5% of their mean size) and at most 0.08, and 12 shifts at 6 neutral ones by a mean 0.04 eV (6%) and at most 0.15, at a deep defect in silicon. A cutoff of 600 eV with harder PAW files for the light elements moved 20 shifts by a mean 0.01 eV (0.7%). Like atoms' core levels in the perfect cells differ by up to 0.04 eV, and mostly by under 0.01, so a shift of under 0.1 eV means little. Searching 61 defects again, with three times the random moves, found a lower state at 7 of their 183 stable charges (4%).", "notes": ["H has no core level."], "lines": [{"line": "Te 3d", "atom": "Te2", "which": "a Te that is bonded to H, and is on or near a site of its own, 1.7 Å from the nearest part of the defect", "neighbours_in_r²SCAN": "1 H at 1.67 Å and 3 Cd at 2.90 to 2.92 Å", "Bader_charge_in_r²SCAN_e": -0.12, "against": "the line of Te in the perfect crystal", "shift_eV": {"r²SCAN": 1.13, "HSE06": 1.15, "PBEsol": 0.98}, "agreement_between_methods": "The three methods agree on the sign. They span 0.17 eV, or 16% of their mean size.", "parts_in_r²SCAN_eV": {"initial_state": 0.81, "screening": 0.32}, "alignment_and_images_included_in_r²SCAN_eV": 0.16, "reference_sites_in_r²SCAN": [{"neighbours": "4 Cd at 2.84 Å", "Bader_charge_e": -0.6}]}, {"line": "Cd 3d", "atom": "Cd19", "which": "the Cd whose bonds the defect changes most, or one of several such, which is on or near a site of its own, 5.1 Å from the nearest part of the defect", "neighbours_in_r²SCAN": "3 Te at 2.75 to 2.77 Å", "Bader_charge_in_r²SCAN_e": 0.57, "against": "the line of Cd in the perfect crystal", "shift_eV": {"r²SCAN": 0.66, "HSE06": 0.7, "PBEsol": 0.61}, "agreement_between_methods": "The three methods agree on the sign. They span 0.09 eV, or 14% of their mean size.", "parts_in_r²SCAN_eV": {"initial_state": 0.6, "screening": 0.06}, "alignment_and_images_included_in_r²SCAN_eV": 0.15, "reference_sites_in_r²SCAN": [{"neighbours": "4 Te at 2.84 Å", "Bader_charge_e": 0.6}]}, {"line": "Te 3d", "atom": "Te5", "which": "of the Te at and around the defect, the one with the largest negative initial-state shift, which is on or near a site of its own, 2.6 Å from the nearest part of the defect", "neighbours_in_r²SCAN": "3 Cd at 2.77 to 2.80 Å", "Bader_charge_in_r²SCAN_e": -0.55, "against": "the line of Te in the perfect crystal", "shift_eV": {"r²SCAN": -0.24, "HSE06": -0.25, "PBEsol": -0.2}, "agreement_between_methods": "The three methods agree on the sign. They span 0.05 eV, or 22% of their mean size.", "parts_in_r²SCAN_eV": {"initial_state": -0.26, "screening": 0.02}, "alignment_and_images_included_in_r²SCAN_eV": 0.16, "reference_sites_in_r²SCAN": [{"neighbours": "4 Cd at 2.84 Å", "Bader_charge_e": -0.6}]}], "structure_in_r²SCAN": {"shape": "One H lies between the sites, with 1 Te at 1.67 Å. A 4-fold site of Cd is empty, 1.50 Å from the H. Of the host's other atoms, these have drawn together: Te–Te from 4.64 to 2.81 Å. Of the host's other atoms, these have drawn apart: Cd–Te from 2.84 to 4.27 Å and Cd–Te from 2.84 to 4.27 Å.", "largest_force_eV_per_Å": 0.03, "nearest_and_most_shifted_atoms": {"columns": "atom, x, y and z (Å from the defect's middle), Bader charge (e), and initial-state shift (eV; Cd 3d and Te 3d) from its own site in the perfect crystal, or for one of the defect's own atoms from its reference", "rows": ["H1 0.408 0.482 0.409 -0.14 –", "Te2 1.407 1.365 1.407 -0.12 +0.81", "Te3 0.599 -2.198 -1.389 -0.30 +0.78", "Te4 -1.388 -2.199 0.599 -0.30 +0.78", "Te5 -1.876 1.029 -1.878 -0.55 -0.26", "Cd6 -0.498 2.957 2.909 +0.59 +0.34", "Cd7 2.909 2.958 -0.498 +0.59 +0.34", "Cd8 2.948 -0.585 2.946 +0.59 +0.33", "Cd9 -3.597 -0.351 -3.598 +0.59 +0.00", "Cd10 -3.589 2.772 -0.568 +0.59 +0.06", "Cd11 -0.568 2.772 -3.592 +0.59 +0.06", "Cd12 -0.517 -3.805 -3.535 +0.59 +0.19", "Cd13 -3.535 -3.806 -0.516 +0.59 +0.19", "Cd14 2.691 -3.862 -0.329 +0.58 +0.22", "Cd15 -0.327 -3.862 2.691 +0.58 +0.22", "Te16 -2.096 4.473 1.192 -0.59 +0.18", "Te17 -1.995 1.181 4.541 -0.58 +0.38", "Te18 4.541 1.181 -1.996 -0.58 +0.38", "Cd19 -4.051 -0.079 3.178 +0.57 +0.60", "Cd20 3.178 -0.079 -4.052 +0.57 +0.60"]}, "primitive_cell_Å": ["3.2787 -3.2787 0.0000", "-3.2787 0.0000 -3.2787", "3.2787 3.2787 0.0000"], "supercell_matrix": [[-3, -6, -3], [-3, 0, 3], [-3, 0, -3]], "nearest_image_Å": 19.7}, "run_times": ["r²SCAN relaxation in VASP, with core levels and a triplet's single point (216 atoms): 8,750 s on 16 vCPUs (Intel Xeon).", "r²SCAN relaxation of the perfect cell in VASP, with core levels (216 atoms): 1,719 s on 16 vCPUs (AMD EPYC).", "r²SCAN single point in VASP, and its Bader charges in critic2, 2 runs (216 atoms): 1,410 to 2,111 s each on 16 vCPUs (AMD EPYC).", "r²SCAN single points without a core hole and with each, in VASP, from a semilocal warm-up, 3 runs (216 atoms): 1,744 to 4,147 s each on 16 vCPUs (Intel Xeon).", "HSE06 single point without a core hole, in VASP, from a semilocal warm-up, 2 runs (216 atoms): 5,187 to 5,432 s each on 16 vCPUs (AMD EPYC, Intel Xeon).", "HSE06 single point with a core hole, in VASP, from a semilocal warm-up, 5 runs (216 atoms): 4,794 to 9,325 s each on 16 vCPUs (AMD EPYC).", "PBEsol single points without a core hole and with each, in VASP, from a semilocal warm-up, 3 runs (216 atoms): 1,318 to 4,879 s each on 16 vCPUs (AMD EPYC, Intel Xeon).", "PBEsol single point without a core hole, in VASP, from a semilocal warm-up (216 atoms): 646 s on 16 vCPUs (Intel Xeon)."]}